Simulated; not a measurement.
{"material": "amorphous SiO₂/largely crystalline HfO₂ with an oxide layer of 75% Sr and 25% Ba", "family": "dipole layers between amorphous silica and largely crystalline hafnia", "design": {"dopant": "Ba", "codopant": "Sr", "share": 75}, "added_cations_1e14_per_cm2": {"Ba": 1.81, "Sr": 5.44}, "method": "Learned potentials made this structure. NEP89 quenched the two films, and PET-MAD relaxed them, and then, with every mass set to 25 u, melted the middle of the stack at 5000 K, held it at 3200 K for 4.5 ps, cooled it to 1400 K in 9 ps and then to 100 K, and relaxed it. r²SCAN at 500 eV (PAW, Γ point, dipole correction) then relaxed it for up to 12 steps, towards 0.12 eV/Å. Atoms tagged 0 stayed where the potentials put them, and those tagged 2 moved as one body. The undoped stacks' and crystalline oxides' values were calculated beforehand in the DFT code, with the same PAW files. A threshold shift is the vacuum step of a blank, which is the same stack with a layer of HfO₂, less this stack's.", "check_against_measurements": "This method missed its check: for six elements, differences between mean shifts were 0.32 V off, where 0.25 was allowed and predicting no change gives 0.44. That supports a large change's direction, and not its size. The other quantities are unchecked. No measured shift was compared for Ba. Measured with Sr alone, in other stacks: the most negative of five caps of unknown dose (Kirsch et al., Applied Physics Letters, 2008), whose shifts were 0.25 to 0.6 V in size (Sivasubramani et al., VLSI Symposium 2007).", "limits": "There is no silicon channel, gate metal or fixed charge, and the layer was put at the interface by hand. The potentials have no explicit long-range electrostatics. PET-MAD's energies favour large dipoles more than r²SCAN's do, so it probably exaggerates differences between layers. The slab's free faces can set its gap. The melt's height is fixed by an assumed volume for each oxide, which the added thickness mostly repeats.", "note": "This is one small glass. Its step scatters from glass to glass by 0.6 to 1.2 V, depending on the layer, so only the mean of many is a prediction. A state's shares are as the DFT code divides it among the atoms, and another division would give other shares.", "zero_of_the_shifts": "The blank only adds HfO₂ to HfO₂, which should shift nothing, yet its vacuum step lies 0.26 ± 0.05 V from that of the stack with no layer, for an unknown cause. So the zero of these shifts is unsure by about that much, and those from the blank were mostly more negative than the measured ones.", "threshold_shift_of_all_cells_V": {"mean": -1.08, "standard_error": 0.088, "cells": 127, "mean_from_the_stack_with_no_layer": -0.823}, "r2SCAN": {"vacuum_step_hafnia_less_silica_eV": -1.304, "slab_gap_eV": 4.054, "highest_filled_state_shares": {"O": 0.92, "Si": 0.0, "Hf": 0.04, "Ba": 0.0, "Sr": 0.03}, "lowest_empty_state_shares": {"O": 0.39, "Si": 0.0, "Hf": 0.59, "Ba": 0.0, "Sr": 0.01}, "threshold_shift_V": -0.124, "largest_force_left_eV_per_angstrom": 0.116, "dopants": {"Ba": {"effective_coordination_number": 5.46, "oxygen_bond_angstrom": 2.693, "share_of_its_oxygens_on_Si": 0.73, "share_of_its_oxygens_on_Hf": 0.36}, "Sr": {"effective_coordination_number": 5.42, "oxygen_bond_angstrom": 2.564, "share_of_its_oxygens_on_Si": 0.39, "share_of_its_oxygens_on_Hf": 0.64}}, "Si_O_Si_bridges": 44, "oxygens_on_one_Si": 9, "O_O_bonds": 0}, "structure_from_the_learned_potentials": {"cell_angstrom": [10.5, 10.5, 29.0], "elements": "O Si Si Si O O O Si O O O Si Si O Si O Si Si Si O Si O O Si O O O Si Si O O O O O Si O O Si O O Si O O O O Si O O Si O O O O Si O Si O O O Si Si O O Si O O O O O O O O O O O O O O O Hf O O O Hf O O O Hf O O Hf O Hf O O O O Hf O O O Hf O O Hf O O Hf Hf Hf O O O Hf O Hf O O O O O Hf Hf Hf Hf O O O Hf Hf O O Hf O O O Hf Hf Hf O Hf O O O Ba Sr Sr Sr O O Sr O O O O Sr O O Ba Sr", "tags": "0011110000011011100100011010011000111010011111001101010011111000110111101221211111121212122121112112222112212112212122121212211112221222112122211111111111111111", "positions_angstrom": [[3.377, 3.662, 5.753], [4.443, 4.417, 6.737], [7.165, 6.565, 8.896], [6.005, 10.14, 11.627], [5.936, 9.47, 13.052], [1.317, 9.772, 11.316], [4.053, 10.207, 8.201], [3.452, 9.07, 7.198], [10.32, 10.194, 5.566], [0.429, 7.787, 6.85], [9.6, 4.135, 7.064], [1.182, 8.18, 14.09], [4.545, 0.624, 9.432], [0.727, 4.237, 5.109], [6.377, 2.503, 10.871], [7.08, 9.43, 10.672], [0.543, 8.353, 11.192], [1.226, 7.245, 8.198], [0.24, 4.218, 8.183], [2.382, 4.169, 13.109], [5.361, 7.169, 6.681], [0.87, 9.965, 8.021], [9.397, 2.346, 5.076], [10.135, 9.817, 15.972], [0.49, 1.356, 9.961], [4.699, 8.564, 6.294], [8.054, 2.748, 10.59], [9.644, 3.925, 5.477], [10.428, 0.563, 8.696], [9.421, 8.572, 11.333], [9.13, 10.207, 9.211], [4.219, 6.012, 6.614], [7.773, 5.666, 7.708], [6.551, 6.678, 5.689], [0.682, 0.772, 11.5], [4.954, 3.377, 10.638], [10.009, 4.004, 9.552], [0.819, 9.331, 6.521], [10.035, 8.725, 17.175], [2.749, 7.837, 8.036], [1.814, 3.294, 5.956], [8.305, 7.659, 9.218], [1.916, 1.729, 12.077], [4.573, 10.217, 10.818], [8.683, 5.076, 11.742], [1.764, 3.374, 11.891], [6.019, 4.172, 6.344], [0.948, 5.666, 8.294], [8.49, 9.015, 10.06], [5.978, 1.438, 9.499], [9.992, 1.498, 7.443], [3.324, 2.13, 18.37], [1.41, 1.772, 5.545], [3.681, 3.281, 9.645], [2.364, 9.515, 6.07], [7.235, 5.285, 6.199], [2.459, 9.121, 14.194], [0.086, 3.516, 11.937], [0.805, 7.702, 9.743], [9.29, 3.766, 10.937], [7.009, 5.228, 11.765], [4.112, 3.984, 8.261], [5.928, 7.349, 8.209], [10.37, 1.303, 5.862], [6.727, 5.696, 10.201], [9.874, 0.783, 12.367], [1.483, 3.366, 7.554], [6.321, 1.243, 11.981], [3.35, 1.714, 9.442], [0.881, 7.524, 12.564], [2.378, 3.865, 10.446], [8.346, 4.826, 5.082], [0.146, 2.33, 17.842], [3.371, 5.311, 22.107], [10.37, 0.06, 22.104], [8.688, 1.28, 20.262], [6.87, 7.838, 21.917], [4.342, 6.037, 15.979], [0.022, 3.106, 15.254], [6.601, 7.72, 19.663], [3.38, 5.299, 18.778], [1.505, 1.012, 20.254], [10.252, 8.988, 14.528], [10.371, 3.837, 23.493], [9.962, 5.897, 17.856], [8.619, 2.543, 23.864], [8.895, 3.807, 19.54], [1.62, 1.173, 22.386], [4.885, 10.492, 17.625], [5.119, 7.795, 23.872], [3.371, 3.835, 23.489], [1.366, 6.943, 15.078], [5.122, 1.172, 22.387], [8.676, 6.702, 20.274], [5.443, 3.771, 19.16], [7.546, 9.092, 18.567], [3.369, 2.584, 21.903], [1.332, 2.136, 16.289], [4.795, 7.471, 18.185], [1.624, 4.983, 23.923], [3.37, 0.057, 22.101], [8.62, 6.429, 22.404], [1.62, 2.543, 23.857], [7.279, 8.52, 15.952], [8.554, 7.202, 16.936], [8.621, 10.24, 23.92], [10.371, 5.313, 22.111], [6.99, 10.235, 16.928], [10.369, 9.092, 23.499], [3.352, 3.536, 19.749], [5.837, 3.86, 16.398], [5.12, 2.542, 23.859], [10.363, 2.588, 21.906], [5.179, 5.494, 17.639], [5.121, 4.982, 23.922], [10.222, 5.468, 19.703], [10.361, 7.84, 21.918], [8.618, 7.796, 23.879], [1.453, 6.671, 20.237], [6.869, 2.586, 21.904], [5.183, 6.382, 20.392], [8.62, 1.176, 22.389], [6.94, 2.492, 19.759], [5.122, 6.424, 22.4], [6.872, 3.835, 23.492], [8.812, 0.277, 15.994], [5.211, 1.368, 20.281], [7.083, 6.278, 18.044], [3.912, 0.004, 19.339], [3.37, 9.091, 23.496], [6.872, 5.311, 22.109], [1.622, 10.238, 23.918], [10.461, 2.28, 19.794], [5.119, 10.238, 23.918], [1.618, 7.796, 23.871], [8.622, 4.984, 23.924], [4.989, 2.12, 16.851], [3.449, 7.322, 19.748], [6.87, 9.09, 23.498], [1.271, 3.902, 19.901], [1.62, 6.426, 22.401], [6.871, 0.058, 22.104], [3.368, 7.836, 21.915], [2.543, 8.998, 18.951], [3.834, 0.545, 13.645], [3.194, 8.067, 16.36], [4.655, 4.75, 14.072], [8.698, 3.85, 16.969], [4.987, 9.04, 20.121], [6.417, 6.214, 12.843], [0.188, 5.191, 14.016], [6.565, 3.714, 12.244], [6.997, 1.712, 17.94], [3.31, 2.297, 15.68], [5.993, 0.991, 15.526], [0.14, 9.062, 19.729], [8.694, 6.088, 15.375], [0.991, 0.218, 16.08], [8.23, 1.744, 13.829], [7.772, 7.976, 13.644]]}, "structure_after_r2SCAN": {"cell_angstrom": [10.5, 10.5, 29.0], "elements": "O Si Si Si O O O Si O O O Si Si O Si O Si Si Si O Si O O Si O O O Si Si O O O O O Si O O Si O O Si O O O O Si O O Si O O O O Si O Si O O O Si Si O O Si O O O O O O O O O O O O O O O Hf O O O Hf O O O Hf O O Hf O Hf O O O O Hf O O O Hf O O Hf O O Hf Hf Hf O O O Hf O Hf O O O O O Hf Hf Hf Hf O O O Hf Hf O O Hf O O O Hf Hf Hf O Hf O O O Ba Sr Sr Sr O O Sr O O O O Sr O O Ba Sr", "tags": "0011110000011011100100011010011000111010011111001101010011111000110111101221211111121212122121112112222112212112212122121212211112221222112122211111111111111111", "positions_angstrom": [[3.377, 3.662, 5.753], [4.443, 4.417, 6.737], [7.166, 6.567, 8.893], [6.002, 10.137, 11.624], [5.916, 9.459, 13.043], [1.331, 9.787, 11.276], [4.053, 10.207, 8.201], [3.452, 9.07, 7.198], [10.32, 10.194, 5.566], [0.429, 7.787, 6.85], [9.6, 4.135, 7.064], [1.226, 8.21, 14.054], [4.548, 0.623, 9.43], [0.727, 4.237, 5.109], [6.378, 2.496, 10.872], [7.09, 9.434, 10.68], [0.558, 8.368, 11.176], [1.226, 7.245, 8.198], [0.24, 4.218, 8.183], [2.378, 4.188, 13.082], [5.361, 7.169, 6.681], [0.87, 9.965, 8.021], [9.397, 2.346, 5.076], [10.169, 9.853, 15.905], [0.494, 1.365, 9.95], [4.699, 8.564, 6.294], [8.056, 2.733, 10.589], [9.644, 3.925, 5.477], [10.428, 0.563, 8.696], [9.436, 8.583, 11.325], [9.13, 10.208, 9.207], [4.219, 6.012, 6.614], [7.773, 5.666, 7.708], [6.551, 6.678, 5.689], [0.699, 0.782, 11.485], [4.957, 3.371, 10.637], [9.998, 3.996, 9.541], [0.819, 9.331, 6.521], [10.074, 8.758, 17.103], [2.749, 7.837, 8.036], [1.814, 3.294, 5.956], [8.302, 7.662, 9.219], [1.931, 1.744, 12.056], [4.575, 10.212, 10.808], [8.684, 5.079, 11.719], [1.761, 3.382, 11.87], [6.019, 4.172, 6.344], [0.948, 5.666, 8.294], [8.496, 9.016, 10.058], [5.978, 1.435, 9.504], [9.992, 1.498, 7.443], [3.365, 2.152, 18.303], [1.41, 1.772, 5.545], [3.682, 3.283, 9.642], [2.364, 9.515, 6.07], [7.235, 5.285, 6.199], [2.506, 9.151, 14.131], [0.09, 3.526, 11.916], [0.803, 7.703, 9.733], [9.288, 3.763, 10.926], [7.014, 5.224, 11.749], [4.112, 3.984, 8.261], [5.928, 7.349, 8.209], [10.37, 1.303, 5.862], [6.722, 5.695, 10.189], [9.906, 0.784, 12.37], [1.483, 3.366, 7.554], [6.324, 1.236, 11.981], [3.356, 1.716, 9.44], [0.92, 7.539, 12.536], [2.376, 3.872, 10.427], [8.346, 4.826, 5.082], [0.206, 2.4, 17.763], [3.412, 5.301, 22.026], [10.411, 0.05, 22.023], [8.732, 1.276, 20.179], [6.911, 7.829, 21.836], [4.377, 6.05, 15.923], [0.045, 3.127, 15.167], [6.641, 7.715, 19.587], [3.428, 5.311, 18.705], [1.538, 0.993, 20.165], [10.296, 9.012, 14.473], [10.412, 3.827, 23.412], [10.002, 5.913, 17.793], [8.66, 2.534, 23.783], [8.941, 3.805, 19.475], [1.662, 1.164, 22.306], [4.934, 10.517, 17.571], [5.161, 7.786, 23.791], [3.412, 3.826, 23.408], [1.43, 6.974, 15.038], [5.163, 1.163, 22.306], [8.717, 6.692, 20.197], [5.486, 3.756, 19.052], [7.596, 9.085, 18.499], [3.41, 2.575, 21.822], [1.372, 2.192, 16.205], [4.865, 7.475, 18.118], [1.666, 4.974, 23.842], [3.412, 0.048, 22.02], [8.662, 6.419, 22.323], [1.661, 2.533, 23.776], [7.325, 8.55, 15.888], [8.598, 7.218, 16.868], [8.662, 10.23, 23.84], [10.412, 5.303, 22.03], [7.022, 10.254, 16.877], [10.411, 9.083, 23.418], [3.382, 3.554, 19.685], [5.913, 3.87, 16.325], [5.162, 2.532, 23.778], [10.404, 2.579, 21.824], [5.226, 5.495, 17.568], [5.162, 4.973, 23.841], [10.268, 5.468, 19.631], [10.403, 7.83, 21.837], [8.659, 7.787, 23.798], [1.494, 6.67, 20.158], [6.91, 2.577, 21.823], [5.23, 6.375, 20.315], [8.661, 1.166, 22.308], [6.997, 2.504, 19.691], [5.164, 6.415, 22.319], [6.913, 3.826, 23.411], [8.845, 0.311, 15.944], [5.267, 1.359, 20.197], [7.134, 6.281, 17.956], [3.94, 0.01, 19.278], [3.412, 9.082, 23.415], [6.914, 5.302, 22.028], [1.663, 10.229, 23.836], [10.506, 2.277, 19.712], [5.161, 10.228, 23.837], [1.659, 7.787, 23.79], [8.664, 4.975, 23.844], [5.041, 2.148, 16.805], [3.486, 7.325, 19.665], [6.912, 9.081, 23.417], [1.317, 3.9, 19.847], [1.662, 6.416, 22.32], [6.913, 0.048, 22.023], [3.41, 7.826, 21.834], [2.588, 8.993, 18.86], [3.871, 0.605, 13.634], [3.275, 8.093, 16.296], [4.632, 4.786, 14.015], [8.721, 3.863, 16.903], [5.01, 9.038, 20.046], [6.424, 6.21, 12.826], [0.222, 5.244, 13.969], [6.574, 3.709, 12.229], [7.057, 1.729, 17.87], [3.36, 2.358, 15.627], [6.026, 1.015, 15.466], [0.172, 9.062, 19.643], [8.724, 6.107, 15.307], [1.012, 0.279, 16.007], [8.264, 1.816, 13.801], [7.778, 7.992, 13.595]]}, "run_times": ["melt and quench of 2 cells with the learned potential PET-MAD, 64 runs (160 atoms): 2,636 to 7,212 s each on 4 vCPUs (AMD EPYC, Intel Xeon).", "r²SCAN relaxation, 127 runs (160 atoms): 93 to 1,221 s each on 16 vCPUs (AMD EPYC, Intel Xeon).", "HSE06 single point, 4 runs (160 atoms): 686 to 1,504 s each on 16 vCPUs (AMD EPYC, Intel Xeon)."]}